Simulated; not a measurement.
{"formula": "NiScON", "space_group": "P4/mmm", "property": "surface energy and band edges", "of": {"face": "(2 1 0)", "terminations": ["ScO, with NiN at 0.69 Å beneath it as cut", "NiN, with ScO at 0.69 Å beneath it as cut"]}, "method": {"name": "r²SCAN on a slab", "program": "dft"}, "notes": ["The cut breaks 13.6 Ni–O (2.19 Å) and 13.6 Sc–N (2.19 Å) bonds per nm², for the two new faces together.", "The slab's two sides differ, so its energy and stress are their means, and any pair of numbers is in the order of the terminations.", "The slab is bare and stoichiometric. A learned potential (PET-OMat) chose its cut.", "The remaining notes are on the crystal's structure and ground state.", "r²SCAN can choose the wrong magnetic order, or give one to a crystal that really has none."], "caution": "Some of these results are doubtful; see the notes after them.", "values": {"mean_surface_energy_J_per_m2": null, "ionisation_energy_eV": null, "electron_affinity_eV": null}, "structure": {"cell": {"a": 3.103, "c": 4.241}, "sites": [["Ni", "1a", 0, 0, 0], ["Sc", "1d", 0.5, 0.5, 0.5], ["O", "1c", 0.5, 0.5, 0], ["N", "1b", 0, 0, 0.5]], "relaxed_in": "r²SCAN", "starting_structure": "a calculated one from the Open Quantum Materials Database", "slab": {"atoms": 96, "thickness_A": 16.7, "surface_cell": {"a": 6.94, "b": 8.48, "gamma": 90.0}}}, "ground_state": {"method": "r²SCAN", "program": "dft", "energy_above_hull_meV_per_atom": 252, "magnetic_order": "antiferromagnetic"}, "notes_on_the_results": {"notes": ["As cut, the slab has an electric field inside, from a polar cut or from charge that passes between its sides, and it wasn't relaxed. Another termination of this face needn't have one. Such a field tilts a slab's levels, and makes its energy depend on its thickness. So its figures are unreliable, and none is given as a value.", "The remaining notes are on the crystal's structure and ground state.", "Without a U, the gap in r²SCAN of a compound with moments on an open d shell can be several times too narrow."], "on_the_method": {"known_error": "None applies, since it gives no value."}}, "run_times": {"this_property": ["The learned potential PET-OMat, first guess at the structure, which DFT may not use (8 atoms): 7 s on 4 vCPUs (AMD EPYC).", "The learned potential PET-OMat, screening and relaxations of candidate slabs, 4 runs (at most 96 atoms): from 27 s (1 face) to 1.7 min (12 faces) on 16 vCPUs (AMD EPYC), summing to 3.4 min.", "r²SCAN relaxation in a fixed cell, 7 runs (spin-polarised, cell with vacuum): from 28 s (24 atoms, 32 k-points, 4 steps) to 4.9 min (88 atoms, 30 k-points, 5 steps) on 16 vCPUs (AMD EPYC), summing to 12 min.", "r²SCAN single point, 13 runs (spin-polarised): from 15 s (40 atoms, 9 k-points, cell with vacuum) to 11 min (96 atoms, 56 k-points, cell with vacuum) on 16 vCPUs (AMD EPYC), summing to 33 min.", "r²SCAN single point, 4 runs (spin-polarised): from 17 s (8 atoms, 400 k-points) to 40 s (8 atoms, 500 k-points) on 4 vCPUs (AMD EPYC), summing to 1.9 min.", "r²SCAN single point with band energies, 3 runs (spin-polarised, cell with vacuum): from 53 s (40 atoms, 50 k-points, bands at 28 k-points) to 7.2 min (88 atoms, 63 k-points, bands at 20 k-points) on 16 vCPUs (AMD EPYC), summing to 9.5 min.", "r²SCAN single point with band energies, 2 runs (8 atoms, bands at 1 k-point, spin-polarised): 9 s (105 k-points) and 13 s (250 k-points) on 4 vCPUs (AMD EPYC).", "HSE06 single point with band energies (8 atoms, 105 k-points, bands at 2 k-points, spin-polarised): 14 s on 16 vCPUs (AMD EPYC).", "HSE06 single point, 3 runs (spin-polarised, cell with vacuum): from 84 s (24 atoms, 18 k-points) to 12 min (56 atoms, 12 k-points) on 16 vCPUs (AMD EPYC), summing to 16 min.", "Together these used 20 vCPU-hours.", "These runs were for 4 cuts of its faces together."]}}